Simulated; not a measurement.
{"formula": "La2CuZn3", "space_group": "Fmmm", "property": "plasma frequency and Fermi velocity", "method": {"name": "r²SCAN", "program": "The DFT code and BoltzTraP2 26.3.1", "known_error": "In our tests on 28 metals, its plasma frequencies missed the measured ones by 13% in the median and were mostly too high, most of all in the magnets Fe and FeSn, at 1.7 and 2.6 times the measured."}, "notes": ["BoltzTraP2 interpolated the bands from 6804 irreducible k-points. The sums over the Fermi surface are at 300 K, without spin–orbit coupling. The plasma frequency is Drude's, unscreened. All electrons are taken to have one mean free path λ, which isn't calculated. Correlations that make electrons heavier are left out."], "values": {"plasma_frequency_eV": 3.79, "rms_fermi_velocity_1e5_m_per_s": 4.12, "resistivity_times_mean_free_path_1e-16_ohm_m2": 15.4, "lowest_plasma_frequency_eV": 3.72, "highest_plasma_frequency_eV": 3.84, "resistivity_times_mean_free_path_along_best_axis_1e-16_ohm_m2": 15.0, "resistivity_times_mean_free_path_along_worst_axis_1e-16_ohm_m2": 15.6}, "structure": {"cell": {"a": 7.393, "b": 9.1, "c": 15.768}, "sites": [["La", "8f", 0.25, 0.25, 0.25], ["La", "8g", 0.2436, 0, 0], ["Cu", "8i", 0, 0, 0.1672], ["Zn", "8i", 0, 0, 0.332], ["Zn", "16m", 0, 0.2488, 0.084]], "relaxed_in": "r²SCAN", "starting_structure": "a calculated one from the Alexandria database"}, "ground_state": {"method": "r²SCAN", "program": "dft", "energy_above_hull_meV_per_atom": 31, "magnetic_order": "none"}, "notes_on_the_results": {"notes": ["The plasma frequency is 3.84 eV along c, 3.82 along b and 3.72 along a, with a root mean square of 3.79. On their own k-mesh, these sums have 0.72 states per eV and atom at the Fermi level.", "The resistivity times λ is 15.0 × 10⁻¹⁶ Ω m² along a, 15.5 along b and 15.6 along c, with a harmonic mean of 15.4."]}, "run_times": {"this_property": ["r²SCAN single point with band energies, 16 runs (12 atoms, 189 k-points): from 10 s (bands at 60 k-points) to 2.4 min (bands at 1,263 k-points) on 16 vCPUs, summing to 14 min.", "BoltzTraP2, band interpolation and Boltzmann transport, 5 runs (12 atoms, 9 bands): from 4 s (60 irreducible k-points) to 54 s (2,526 irreducible k-points) on 4 vCPUs (AMD EPYC), summing to 79 s.", "BoltzTraP2, band interpolation and Boltzmann transport (12 atoms, 9 bands, 6,804 irreducible k-points): 3.2 min on 32 vCPUs (AMD EPYC).", "Together these used 5.6 vCPU-hours."]}}